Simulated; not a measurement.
{"formula": "Sc5Mg4Zr", "space_group": "P4/mmm", "property": "plasma frequency and Fermi velocity", "method": {"name": "r²SCAN", "program": "The DFT code and BoltzTraP2 26.3.1", "known_error": "In our tests on 28 metals, its plasma frequencies missed the measured ones by 13% in the median and were mostly too high, most of all in the magnets Fe and FeSn, at 1.7 and 2.6 times the measured."}, "notes": ["BoltzTraP2 interpolated the bands from 840 irreducible k-points. The sums over the Fermi surface are at 300 K, without spin–orbit coupling. The plasma frequency is Drude's, unscreened. All electrons are taken to have one mean free path λ, which isn't calculated. Correlations that make electrons heavier are left out.", "These are the figures of the magnetic order that is given, and can change much with that order."], "caution": "The crystal's structure or ground state is in some doubt; see the notes after the results.", "structure": {"cell": {"a": 3.4, "c": 20.291}, "sites": [["Sc", "1a", 0, 0, 0], ["Sc", "2g", 0, 0, 0.1945], ["Sc", "2g", 0, 0, 0.3972], ["Mg", "2h", 0.5, 0.5, 0.0974], ["Mg", "2h", 0.5, 0.5, 0.2941], ["Zr", "1d", 0.5, 0.5, 0.5]], "relaxed_in": "r²SCAN", "starting_structure": "a calculated one from the Alexandria database"}, "values": {"plasma_frequency_eV": 2.18, "rms_fermi_velocity_1e5_m_per_s": 2.09, "resistivity_times_mean_free_path_1e-16_ohm_m2": 25.2, "lowest_plasma_frequency_eV": 1.49, "highest_plasma_frequency_eV": 2.45, "resistivity_times_mean_free_path_along_best_axis_1e-16_ohm_m2": 20.0, "resistivity_times_mean_free_path_along_worst_axis_1e-16_ohm_m2": 53.6}, "ground_state": {"method": "r²SCAN", "program": "dft", "energy_above_hull_meV_per_atom": 17, "magnetic_order": "antiferromagnetic", "kind_of_order_is_decided_in_this_method": false}, "notes_on_the_results": {"notes": ["The plasma frequency is 2.45 eV in the ab plane and 1.49 along c, with a root mean square of 2.18. On their own k-mesh, these sums have 0.97 states per eV and atom at the Fermi level.", "The resistivity times λ is 20.0 × 10⁻¹⁶ Ω m² in the ab plane and 53.6 along c, with a harmonic mean of 25.2.", "The remaining notes are on the crystal's structure and ground state.", "The magnetic order is undecided, since the lowest states are too close to rank with confidence. Only some starts reach its moments, and DFT often gives such a metal moments that the real one lacks, so this one's may not be real."]}, "run_times": {"this_property": ["r²SCAN single point with band energies, 10 runs (20 atoms, 242 k-points, spin-polarised): from 79 s (bands at 36 k-points) to 3.2 min (bands at 320 k-points) on 16 vCPUs (AMD EPYC), summing to 24 min.", "BoltzTraP2, band interpolation and Boltzmann transport, 5 runs (20 atoms, 40 bands): from 5 s (36 irreducible k-points) to 13 s (840 irreducible k-points) on 4 vCPUs (AMD EPYC), summing to 39 s.", "Together these used 6.5 vCPU-hours."]}}